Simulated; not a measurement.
{"material": "amorphous Zn₅₆Sn₃₄W₁₀ oxide", "nominal_atomic_percent": {"O": 60.63, "Sn": 13.39, "W": 3.94, "Zn": 22.05}, "how_its_cells_were_made": "The learned potential PET-MAD-S 1.6 cooled 6 melts of about 100 atoms (starting temperature 3300 to 3600 K) at 73 to 78 K/ps, with its pressure corrected to DFT's, to 45% of their starting temperature, and then to 300 K in a few ps. VASP, in r²SCAN+rVV10 without spin, then relaxed each glass's atoms and volume at 0 K. Springs kept the hot anions from pairing. So fast a quench leaves more disorder than a real glass has, and the composition may really crystallise or unmix.", "cells": 6, "density": {"method": "The volume that VASP's r²SCAN+rVV10 gave after the learned potential's quench.", "known_error": "It was 4% from the measured density (root mean square) in 45 oxide glasses and dense films.", "g_per_cm3": 6.34}, "thermal_conductivity": {"method": "Calculated by the harmonic theory of Allen and Feldman, in r²SCAN+rVV10 without spin, by our plane-wave PAW DFT code. That relaxed each cell's atoms again at its volume, to 0.003 eV/Å, and found its force constants by perturbation theory, at 500 eV and Γ. They were interpolated to 4×4×4 wavevectors, with the long-ranged forces of the Born charges. A mode's diffusivity sums its couplings to the others by the heat flux, and we gave that sum's delta function a Gaussian's standard deviation of 0.95 to 1 meV, which is four spacings of the lower half of the modes. The modes have Bose–Einstein statistics, and the structure is frozen at every temperature. Anharmonicity, the long free paths of sound waves, any electrons' heat and a film's interfaces are left out.", "known_error": "It usually reads low, and it failed its check on films. For about 55 bulk oxide glasses at room temperature, it gave a median 0.8 of the measured value, and 0.65 to 1.1 for eight in ten. About a quarter of those were measured as diffusivities, which we multiplied by our own heat capacities. For 19 oxide and nitride films the median was 0.8 too, but that range was 0.5 to 1.6, and it predicted the changes between one laboratory's films no better than assuming none. In–Zn and In–Ga–Zn oxides read 0.45 to 0.75, and no oxide of Hf or Zr could be checked. Other temperatures are nearly unchecked, and the cold values can be much lower still, as Si₃N₄'s was at 100 K.", "numerical_tests": "In tests on three to fourteen oxide cells each, other k-points, a higher cutoff or HSE06 moved the value at 300 K by under 2%. Twice the atoms moved Al₂O₃'s by 2%, and SiO₂'s by −1 ± 8%. VASP's force constants, with our own sum, agreed within 3% in two cells.", "cautions": ["Some of these results are doubtful; see the notes after them."], "at_300_k_w_per_m_k": 0.76, "its_standard_error_over_the_cells": 0.01, "by_cell_at_300_k_w_per_m_k": {"1": 0.733, "2": 0.792, "3": 0.797, "4": 0.723, "5": 0.781, "6": 0.736}, "thermal_diffusivity_at_300_k_mm2_per_s": 0.294, "by_temperature_w_per_m_k": {"100 K": 0.432, "150 K": 0.566, "200 K": 0.656, "250 K": 0.717, "300 K": 0.76, "400 K": 0.813, "500 K": 0.841, "600 K": 0.858}, "notes_on_the_results": {"cautions": ["In cell 2, the Bragg reflections are near or over our limit for a glass, so there may be some crystalline order."]}}, "minimum_thermal_conductivity": {"method": "Cahill and Pohl's formula, for comparison, with the speeds of sound from Voigt's averages of VASP's r²SCAN+rVV10 elastic constants. For those a learned potential proposed how the ions follow a strain.", "known_error": "For about 75 oxides and nitrides, the value at 300 K was a median 1.0 times the measured one, and 0.7 to 1.6 for eight in ten. Such cells' Young's moduli average about a fifth under the measured ones, so the speeds are probably a tenth low.", "longitudinal_and_transverse_speeds_km_per_s": [4.87, 2.47], "at_300_k_w_per_m_k": 0.92, "at_high_temperature_w_per_m_k": 1.0}, "thermodynamics": {"method": "Our harmonic sums over the same r²SCAN+rVV10 modes of our DFT code, at constant volume.", "known_error": "They weren't checked against measurements. They leave out anharmonicity, expansion, the glass transition and the configurational entropy.", "heat_capacity_j_per_g_k": {"100 K": 0.187, "150 K": 0.268, "200 K": 0.329, "250 K": 0.374, "300 K": 0.408, "400 K": 0.45, "500 K": 0.474, "600 K": 0.489}, "vibrational_entropy_at_300_k_j_per_k_and_mole_of_atoms": 21.8, "zero_point_energy_mev_per_atom": 64.5}, "vibrations": {"method": "Our sums over the same harmonic r²SCAN+rVV10 modes and Allen–Feldman diffusivities of our DFT code, with the cells pooled. A participation ratio is 1 where all atoms share a mode's energy equally.", "known_error": "They weren't checked against measurements. In four cells of various glasses, VASP's wavenumbers agreed within about 5 cm⁻¹ (root mean square). So small a cell describes the lowest band poorly, and overstates a localised mode's participation ratio.", "columns": ["per cent of the modes", "their mean diffusivity in mm²/s", "per cent of the conductivity at 300 K", "their mean participation ratio at Γ", "per cent of the infrared intensity at Γ, by the Born charges of every cell"], "by_wavenumber_per_cm": {"0 to 50": [2.1, 0.748, 6.9, 0.19, 0.3], "50 to 100": [9.6, 0.406, 17.1, 0.27, 1.4], "100 to 150": [11.9, 0.359, 18.3, 0.33, 2.6], "150 to 200": [9.8, 0.358, 14.6, 0.39, 4.3], "200 to 250": [8.7, 0.295, 10.3, 0.39, 4.6], "250 to 300": [7.5, 0.236, 6.8, 0.37, 7.3], "300 to 350": [6.4, 0.209, 4.8, 0.31, 9.7], "350 to 400": [5.9, 0.21, 4.2, 0.25, 8.9], "400 to 450": [5.6, 0.207, 3.6, 0.23, 10.0], "450 to 500": [5.7, 0.218, 3.6, 0.21, 11.6], "500 to 550": [5.3, 0.21, 3.0, 0.2, 8.0], "550 to 600": [5.4, 0.204, 2.7, 0.19, 8.1], "600 to 650": [4.7, 0.189, 2.0, 0.16, 6.4], "650 to 700": [4.0, 0.152, 1.2, 0.13, 4.5], "700 to 750": [2.8, 0.107, 0.5, 0.09, 3.6], "750 to 800": [1.8, 0.099, 0.3, 0.07, 3.6], "800 to 850": [1.1, 0.09, 0.1, 0.05, 2.9], "850 to 900": [0.5, 0.057, 0.0, 0.04, 1.2], "900 to 950": [0.8, 0.011, 0.0, 0.04, 0.8], "950 to 1000": [0.2, 0.009, 0.0, 0.03, 0.3], "1000 to 1050": [0.1, 0.006, 0.0, null, 0.0]}}, "dielectric_response": {"method": "Perturbation theory in r²SCAN+rVV10 by our DFT code, on a shifted 2×2×2 mesh, with the ions' part from the harmonic modes at Γ. One soft mode can dominate that part in a cell, so these are medians over every cell.", "known_error": "These weren't themselves checked against measurements. In 356 oxide cells both constants were a median 2% above those of a method in VASP, whose static constant erred by about 25% against measured oxides. That one was 1.6 to 1.8 times too high for five of nine films with much La or Zr, and only 0.4 to 0.6 of the four highest measured constants, those of Nb₂O₅, SrTa₂O₆, LaLuO₃ and a bismuth borate.", "electronic_dielectric_constant": 4.24, "static_dielectric_constant": 15.8, "mean_born_charges_e": {"O": -2.06, "Sn": 4.05, "W": 5.47, "Zn": 2.23}}, "run_times": ["r²SCAN+rVV10 relaxation, perturbation theory with a field and Allen–Feldman sums in our DFT code, 6 runs (99 to 102 atoms): 563 to 689 s each on 16 vCPUs (AMD EPYC)."]}